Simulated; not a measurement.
{"formula": "YIrSi3", "space_group": "I4mm", "property": "orbital make-up of the electronic states", "method": {"name": "r²SCAN, with Löwdin's projections of the states", "program": "our DFT code", "known_error": "In our tests on 61 crystals, our DFT code and VASP agreed within 0.05 eV on a centre and 1 point on a share nine times in ten, but another choice of orbitals often changes a share by 10 to 60% of itself, and typically moves a centre by 0.1 eV, or by 0.3 for an early metal's d and 0.7 for a metal's p."}, "notes": ["Our DFT code projects the states on free atoms' orbitals, made orthogonal by Löwdin's method, and our own script averages over energy, so counts and shares are approximate.", "A shell's centre is the mean energy of the middle 80% of its filled states, over all its element's atoms, and its marks are the means around their 10% and 90% points. Its count includes its share of the bonds, so a formally empty shell has one too.", "Energies are from the Fermi level, and states are counted down to −12 eV, or −17 for Y 4d and Si 3p. A shell may have gaps between its marks, so its centre is a mean and needn't be a level. Weight in a distant band can pull a mark far out, and the centre too.", "Densities of states are of both spins, and are converged to about 5%, except beside narrow peaks and in dips. Those at the Fermi level are averaged over about 0.1 eV, so beside a steep edge they take in its tail.", "The rest of the states lies in shells that aren't named, such as most elements' outer s, or in no orbital, as between the atoms. Most metals' empty p shells aren't projected on, so their neighbours' counts and shares take in part of that weight.", "The d shell of Y is wide enough to take in part of the neighbours' states, so its weight in the filled states and at the Fermi level can be too high.", "These states are calculated without spin–orbit coupling, which would split Ir 5d."], "values": {"filled_shells": {"Y 4d": {"electrons_per_atom": 2.1, "centre_eV": -3.48, "lower_mark_eV": -9.0, "upper_mark_eV": -0.9}, "Ir 5d": {"electrons_per_atom": 8.1, "centre_eV": -4.15, "lower_mark_eV": -6.5, "upper_mark_eV": -2.0}, "Si 3p": {"electrons_per_atom": 2.8, "centre_eV": -4.54, "lower_mark_eV": -9.2, "upper_mark_eV": -1.3}}, "states_at_the_fermi_level_per_eV_per_atom": 0.25, "mean_states_per_eV_per_atom_in_ranges_from_the_fermi_level": {"−1.5 to 0 eV": 0.31, "−0.3 to 0 eV": 0.24, "0 to 0.3 eV": 0.28, "0 to 1.5 eV": 0.3}, "shares_at_the_fermi_level_percent": {"Si 3p": 45, "Y 4d": 18, "Ir 5d": 18, "the rest": 19}, "states_at_the_fermi_level_per_eV_per_atom_of_its_element": {"Y 4d": 0.23, "Ir 5d": 0.22, "Si 3p": 0.18}}, "structure": {"cell": {"a": 4.174, "c": 9.784}, "sites": [["Y", "2a", 0, 0, 0], ["Ir", "2a", 0, 0, 0.3452], ["Si", "2a", 0, 0, 0.5827], ["Si", "4b", 0, 0.5, 0.233]], "relaxed_in": "r²SCAN", "starting_structure": "a calculated one from the Materials Project"}, "ground_state": {"method": "r²SCAN", "program": "our DFT code", "energy_above_hull_meV_per_atom": 5, "magnetic_order": "none"}, "notes_on_the_results": {"notes": ["Within 1.5 eV of the Fermi level the density of states, per eV and atom and averaged over about 0.1 eV, is highest (0.43) at −1.20 eV. Within 1.5 eV of the Fermi level it is lowest (0.24) at −0.10 eV."]}, "run_times": {"this_property": ["Our DFT code, r²SCAN single point with density of states (5 atoms, 9×9×9 k-mesh, 17×17×17 k-mesh for the density of states): 20 s on 4 vCPUs (AMD EPYC)."]}}